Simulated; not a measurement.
{"formula": "Ba3Au2Al9", "space_group": "Immm", "property": "electric field gradients and quadrupole couplings", "method": {"name": "r²SCAN", "program": "dft", "known_error": "These runs use's own PAW data, which differ from the ground state's."}, "notes": ["The gradients are for atoms at rest. Vzz is the tensor's principal value of largest size. A coupling is the size of eQVzz/h, for the isotope's tabulated quadrupole moment Q (Stone, IAEA, INDC(NDS)-0833, 2021). A site's number counts its element's sites in the structure's order.", "Spin–orbit coupling is left out, which can move the gradients at and beside Au. In our tests it moved some heavy elements' by next to nothing, and Bi's in Bi₂Se₃ by over half."], "caution": "Some of these results are doubtful; see the notes after them.", "structure": {"cell": {"a": 4.413, "b": 12.008, "c": 12.854}, "sites": [["Ba", "2a", 0, 0, 0], ["Ba", "4i", 0, 0, 0.2972], ["Au", "4h", 0, 0.2241, 0.5], ["Al", "2d", 0.5, 0, 0.5], ["Al", "8l", 0, 0.302, 0.1083], ["Al", "8l", 0, 0.3095, 0.314]], "relaxed_in": "r²SCAN", "starting_structure": "a guess, made by putting other elements into a known structure and scaling its cell"}, "values": {"sites": {"Ba1": {"Vzz_1e21_V_per_m2": 9.4, "asymmetry": 0.84, "isotope": "137Ba", "quadrupole_coupling_size_MHz": 53.7, "highest_NQR_line_MHz": 29.8}, "Ba2": {"Vzz_1e21_V_per_m2": 8.81, "asymmetry": 0.39, "isotope": "137Ba", "quadrupole_coupling_size_MHz": 50.3, "highest_NQR_line_MHz": 25.8}, "Au": {"Vzz_1e21_V_per_m2": 16.8, "asymmetry": 0.26, "Vzz_axis": "along b", "isotope": "197Au", "quadrupole_coupling_size_MHz": 222, "highest_NQR_line_MHz": 112}, "Al1": {"Vzz_1e21_V_per_m2": -3.69, "asymmetry": 0.69, "isotope": "27Al", "quadrupole_coupling_size_MHz": 13.1, "highest_NQR_line_MHz": 3.64}, "Al2": {"Vzz_1e21_V_per_m2": 1.41, "asymmetry": 0.52, "isotope": "27Al", "quadrupole_coupling_size_MHz": 4.98, "highest_NQR_line_MHz": 1.43}, "Al3": {"Vzz_1e21_V_per_m2": -2.13, "asymmetry": 0.07, "isotope": "27Al", "quadrupole_coupling_size_MHz": 7.56, "highest_NQR_line_MHz": 2.27}}}, "ground_state": {"method": "r²SCAN", "program": "dft", "energy_above_hull_meV_per_atom": 104, "magnetic_order": "none"}, "notes_on_the_results": {"notes": ["By Löwdin's projections in the DFT code, Au's d orbitals hold 9.55 electrons, and dxy + dx²−y² − (dxz + dyz)/2 − dz² is −0.14, with z along the axis of Vzz. These counts move charge from anions to cations, so they compare only between sites with like neighbours, and to about 0.03 electron. A positive imbalance makes Vzz more positive, but uneven p orbitals, which aren't counted, often outweigh it.", "The gradient at Au is less sure than the known error says. Those of linear gold(I) were 11 to 38% too small, and those of square-planar gold(III) up to 1.9 mm/s off, most of all where the measured one is near zero.", "At Ba1, Ba2, Al1, Al2 and Al3, a coarser mesh of k-points may change the gradient by up to a quarter, or by 0.04 × 10²¹ V/m² where it is small.", "Where the asymmetry is near 1, Vzz's sign and axis say little.", "The remaining notes are on the crystal's structure and ground state.", "The crystal's relaxation moved far from the starting structure."]}, "run_times": {"this_property": ["r²SCAN single point with electric field gradients (14 atoms, 576 k-points): 37 s on 4 vCPUs (Intel Xeon).", "r²SCAN single point with electric field gradients on a coarser k-mesh as a check (14 atoms, 288 k-points): 91 s on 4 vCPUs (Intel Xeon).", "r²SCAN single point (14 atoms, 288 k-points): 11 s on 16 vCPUs (AMD EPYC).", "Together these used 11 vCPU-minutes."]}}